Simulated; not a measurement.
{"material": "amorphous SiO₂/largely crystalline HfO₂ with an oxide layer of 50% Ba and 50% La, at 3.6×10¹⁴ cations/cm²", "family": "thinner and thicker dipole layers between amorphous silica and largely crystalline hafnia", "design": {"dopant": "La", "codopant": "Ba", "share": 50, "cations": 4}, "added_cations_1e14_per_cm2": {"Ba": 1.81, "La": 1.81}, "method": "Learned potentials made this structure. NEP89 quenched the two films, and PET-MAD relaxed them, and then, with every mass set to 25 u, melted the middle of the stack at 5000 K, held it at 3200 K for 4.5 ps, cooled it to 1400 K in 9 ps and then to 100 K, and relaxed it. r²SCAN at 500 eV (PAW, Γ point, dipole correction) then relaxed it for up to 12 steps, towards 0.12 eV/Å. Atoms tagged 0 stayed where the potentials put them, and those tagged 2 moved as one body. The undoped stacks' and crystalline oxides' values were calculated beforehand in the DFT code, with the same PAW files. A threshold shift is the vacuum step of a blank, which is the same stack with a layer of HfO₂, less this stack's. The blank's layer has as many cations as this one. What HSE06 adds to the blank is taken from a blank with eight. No cell was tested for whether bonds still join the silica to the hafnia.", "check_against_measurements": "At this dose the method failed its check. With La, Al and Y, mean shifts from the blank were 0.165 V off, where predicting no shift gives 0.166, though the three came out in the measured order. From the stack with no layer, which wasn't the check's zero, they were 0.05 V off. The measured values were interpolated or scaled from other doses, and the other elements and quantities are unchecked at this one. No measured shift was compared for Ba. Measured with La alone, in other stacks: −55 mV for each 10¹⁴/cm² (Suarez-Segovia et al., IEEE Electron Device Letters), and −0.35 V from a cap of unknown dose (Sato et al., VLSI Symposium 2008).", "limits": "There is no silicon channel, gate metal or fixed charge, and the layer was put at the interface by hand. The potentials have no explicit long-range electrostatics. PET-MAD's energies favour large dipoles more than r²SCAN's do, so it probably exaggerates differences between layers. The slab's free faces can set its gap. The melt's height is fixed by an assumed volume for each oxide, which the added thickness mostly repeats.", "note": "This is one small glass. Its step scatters from glass to glass by 0.6 to 1.2 V, depending on the layer, so only the mean of many is a prediction. A state's shares are as the DFT code divides it among the atoms, and another division would give other shares.", "zero_of_the_shifts": "The blank only adds HfO₂ to HfO₂, which should shift nothing, yet its vacuum step lies 0.21 ± 0.05 V from that of the stack with no layer, for an unknown cause. So the zero of these shifts is unsure by about that much, and those from the blank were mostly more negative than the measured ones.", "threshold_shift_of_all_cells_V": {"mean": -0.642, "standard_error": 0.069, "cells": 128, "mean_from_the_stack_with_no_layer": -0.429}, "r2SCAN": {"vacuum_step_hafnia_less_silica_eV": -0.395, "slab_gap_eV": 4.332, "highest_filled_state_shares": {"O": 0.95, "Si": 0.0, "Hf": 0.04, "Ba": 0.0, "La": 0.0}, "lowest_empty_state_shares": {"O": 0.47, "Si": 0.06, "Hf": 0.14, "Ba": 0.04, "La": 0.29}, "threshold_shift_V": -0.564, "largest_force_left_eV_per_angstrom": 0.111, "dopants": {"Ba": {"effective_coordination_number": 5.62, "oxygen_bond_angstrom": 2.722, "share_of_its_oxygens_on_Si": 0.69, "share_of_its_oxygens_on_Hf": 0.54}, "La": {"effective_coordination_number": 5.75, "oxygen_bond_angstrom": 2.427, "share_of_its_oxygens_on_Si": 0.38, "share_of_its_oxygens_on_Hf": 0.77}}, "Si_O_Si_bridges": 45, "oxygens_on_one_Si": 7, "O_O_bonds": 0}, "structure_from_the_learned_potentials": {"cell_angstrom": [10.5, 10.5, 28.0], "elements": "O O O Si O O Si Si O O O O O O Si O O Si Si O O O Si O O Si Si Si Si O O O Si Si O O O O O O O O O Si O Si O O O O O O Si Si Si O Si O Si O Si O O Si O Si Si O O O O O O O Hf O O O Hf O O O Hf O O O O Hf Hf Hf O Hf Hf Hf O Hf Hf O Hf O Hf Hf O O O Hf Hf O O O O O Hf O O O Hf O O O Hf Hf O Hf O Hf Hf O O O O O O O O O Hf O O O O O O O O O Ba Ba O La O O La", "tags": "001010111011001110000110000011110101011110001100110011000111111100001100212122211211121222112121112111212212211112122212222121111112221122221212111111111", "positions_angstrom": [[1.993, 1.491, 8.895], [4.124, 2.274, 7.498], [1.885, 9.227, 12.349], [9.264, 4.665, 5.973], [8.626, 8.626, 9.842], [5.684, 2.677, 5.466], [4.936, 9.802, 9.522], [3.58, 3.585, 12.553], [8.488, 0.648, 10.456], [8.797, 4.752, 7.528], [4.693, 8.843, 15.286], [1.134, 5.765, 9.757], [2.145, 7.383, 7.958], [10.11, 0.345, 8.65], [5.058, 4.28, 10.155], [6.849, 7.054, 11.498], [3.682, 3.612, 9.58], [0.971, 0.713, 7.887], [4.201, 2.12, 5.892], [4.209, 0.537, 5.53], [8.827, 8.846, 5.983], [2.55, 2.381, 12.883], [8.761, 10.113, 9.216], [0.707, 1.694, 6.604], [6.186, 9.282, 5.962], [2.077, 8.446, 6.725], [9.853, 7.606, 6.293], [4.667, 9.713, 6.351], [4.601, 10.403, 14.769], [4.238, 7.893, 11.999], [8.072, 4.197, 12.519], [6.366, 4.217, 9.204], [0.854, 7.152, 8.922], [8.966, 4.76, 11.309], [7.365, 2.613, 7.597], [5.003, 3.498, 11.642], [4.688, 10.034, 7.939], [3.607, 9.965, 10.493], [1.21, 6.738, 12.233], [0.872, 8.296, 10.088], [5.936, 0.797, 15.192], [10.065, 7.369, 7.919], [2.804, 2.816, 5.319], [7.881, 3.848, 8.515], [5.98, 0.297, 10.261], [7.174, 0.271, 11.398], [1.689, 9.894, 7.33], [1.978, 3.761, 7.596], [0.067, 4.317, 11.669], [4.777, 5.839, 10.457], [3.549, 8.567, 6.05], [7.71, 10.076, 7.986], [3.508, 9.382, 12.007], [1.271, 5.362, 11.338], [2.926, 2.761, 8.465], [8.186, 3.61, 5.3], [1.425, 3.113, 6.211], [5.401, 8.259, 9.66], [8.305, 7.964, 11.346], [9.082, 6.379, 11.1], [5.368, 7.261, 10.933], [7.108, 1.385, 12.532], [7.422, 9.307, 12.004], [0.737, 8.207, 11.705], [9.304, 6.249, 5.557], [7.235, 2.443, 5.975], [7.643, 9.903, 6.376], [7.726, 0.898, 5.684], [8.745, 3.876, 9.903], [2.685, 4.775, 11.869], [0.268, 4.088, 5.64], [0.856, 7.983, 5.742], [8.263, 4.867, 22.647], [9.352, 8.377, 19.088], [1.719, 3.114, 22.271], [9.279, 4.867, 18.91], [8.261, 1.368, 22.643], [0.247, 10.116, 20.886], [9.634, 8.365, 21.172], [4.038, 6.469, 16.964], [4.211, 10.275, 13.158], [0.245, 3.117, 20.884], [5.233, 8.199, 17.217], [9.362, 1.393, 19.025], [4.527, 10.139, 17.467], [2.97, 10.122, 20.688], [4.134, 8.19, 18.967], [1.72, 10.115, 22.273], [1.72, 6.614, 22.267], [6.97, 6.615, 22.275], [9.285, 2.863, 16.901], [2.679, 3.127, 18.603], [4.386, 8.367, 21.17], [2.776, 10.155, 18.574], [3.014, 8.367, 22.639], [5.207, 1.561, 17.07], [8.02, 6.599, 18.49], [1.591, 8.386, 18.951], [6.966, 3.115, 22.272], [9.309, 6.898, 16.998], [5.394, 4.863, 17.457], [0.18, 8.429, 17.48], [0.571, 1.366, 22.699], [0.653, 1.581, 14.996], [3.014, 4.865, 22.638], [9.633, 1.365, 21.172], [8.061, 3.101, 18.45], [5.822, 8.369, 22.7], [5.496, 3.114, 20.882], [1.572, 1.317, 18.779], [6.51, 3.293, 16.683], [3.965, 3.262, 16.918], [8.11, 10.179, 18.607], [2.972, 6.617, 20.684], [6.534, 6.507, 16.981], [5.498, 6.617, 20.885], [4.381, 1.365, 21.172], [0.573, 4.868, 22.697], [6.892, 8.592, 18.322], [8.221, 10.116, 20.688], [6.969, 10.116, 22.272], [9.632, 4.866, 21.172], [8.264, 8.365, 22.645], [2.346, 2.696, 15.073], [0.573, 8.363, 22.698], [2.659, 6.623, 18.539], [0.196, 1.28, 17.12], [4.247, 3.906, 14.015], [4.125, 1.558, 18.968], [1.483, 2.893, 16.95], [6.828, 4.79, 18.824], [8.22, 6.616, 20.689], [0.248, 6.615, 20.878], [5.822, 4.865, 22.696], [1.589, 4.529, 14.861], [4.122, 4.843, 19.051], [4.385, 4.865, 21.168], [5.82, 1.365, 22.698], [2.967, 3.111, 20.685], [3.012, 1.367, 22.647], [1.616, 4.904, 18.604], [8.218, 3.119, 20.688], [1.435, 10.027, 17.0], [5.5, 10.116, 20.879], [9.751, 8.559, 12.195], [3.552, 0.986, 15.447], [0.067, 1.527, 12.487], [2.997, 6.583, 14.479], [1.464, 6.993, 16.792], [0.143, 4.91, 16.708], [6.868, 1.257, 18.257], [9.367, 10.088, 17.043], [6.601, 3.031, 13.859]]}, "structure_after_r2SCAN": {"cell_angstrom": [10.5, 10.5, 28.0], "elements": "O O O Si O O Si Si O O O O O O Si O O Si Si O O O Si O O Si Si Si Si O O O Si Si O O O O O O O O O Si O Si O O O O O O Si Si Si O Si O Si O Si O O Si O Si Si O O O O O O O Hf O O O Hf O O O Hf O O O O Hf Hf Hf O Hf Hf Hf O Hf Hf O Hf O Hf Hf O O O Hf Hf O O O O O Hf O O O Hf O O O Hf Hf O Hf O Hf Hf O O O O O O O O O Hf O O O O O O O O O Ba Ba O La O O La", "tags": "001010111011001110000110000011110101011110001100110011000111111100001100212122211211121222112121112111212212211112122212222121111112221122221212111111111", "positions_angstrom": [[1.993, 1.491, 8.895], [4.124, 2.274, 7.498], [1.835, 9.194, 12.292], [9.264, 4.665, 5.973], [8.617, 8.612, 9.815], [5.684, 2.677, 5.466], [4.916, 9.815, 9.507], [3.566, 3.623, 12.415], [8.424, 0.645, 10.397], [8.797, 4.752, 7.528], [4.47, 8.896, 14.945], [1.12, 5.757, 9.704], [2.145, 7.383, 7.958], [10.11, 0.345, 8.65], [5.063, 4.329, 10.088], [6.81, 7.04, 11.514], [3.687, 3.629, 9.552], [0.971, 0.713, 7.887], [4.201, 2.12, 5.892], [4.209, 0.537, 5.53], [8.827, 8.846, 5.983], [2.5, 2.436, 12.626], [8.759, 10.097, 9.202], [0.707, 1.694, 6.604], [6.186, 9.282, 5.962], [2.077, 8.446, 6.725], [9.853, 7.606, 6.293], [4.667, 9.713, 6.351], [4.426, 10.472, 14.496], [4.189, 7.913, 11.907], [8.133, 4.21, 12.528], [6.374, 4.275, 9.143], [0.854, 7.152, 8.922], [8.962, 4.769, 11.282], [7.365, 2.613, 7.597], [5.028, 3.565, 11.571], [4.688, 10.034, 7.939], [3.502, 9.9, 10.334], [1.101, 6.727, 12.16], [0.83, 8.313, 10.059], [5.755, 0.821, 14.964], [10.065, 7.369, 7.919], [2.804, 2.816, 5.319], [7.881, 3.848, 8.515], [5.883, 0.358, 10.282], [7.124, 0.288, 11.364], [1.689, 9.894, 7.33], [1.978, 3.761, 7.596], [0.064, 4.313, 11.585], [4.766, 5.888, 10.346], [3.549, 8.567, 6.05], [7.71, 10.076, 7.986], [3.423, 9.381, 11.864], [1.257, 5.36, 11.28], [2.926, 2.761, 8.465], [8.186, 3.61, 5.3], [1.425, 3.113, 6.211], [5.468, 8.305, 9.645], [8.254, 7.957, 11.315], [9.03, 6.374, 11.036], [5.357, 7.283, 10.891], [7.171, 1.401, 12.488], [7.356, 9.306, 11.925], [0.661, 8.208, 11.668], [9.304, 6.249, 5.557], [7.235, 2.443, 5.975], [7.643, 9.903, 6.376], [7.726, 0.898, 5.684], [8.721, 3.836, 9.906], [2.71, 4.865, 11.766], [0.268, 4.088, 5.64], [0.856, 7.983, 5.742], [7.925, 4.943, 22.22], [9.048, 8.45, 18.65], [1.381, 3.19, 21.844], [8.962, 4.924, 18.442], [7.923, 1.443, 22.216], [-0.09, 10.191, 20.459], [9.296, 8.44, 20.745], [3.751, 6.54, 16.607], [4.141, 10.398, 12.876], [-0.092, 3.192, 20.457], [4.946, 8.261, 16.867], [9.056, 1.48, 18.586], [4.232, 10.187, 17.122], [2.633, 10.198, 20.261], [3.8, 8.258, 18.572], [1.382, 10.191, 21.846], [1.382, 6.689, 21.84], [6.633, 6.69, 21.848], [8.927, 2.91, 16.403], [2.318, 3.213, 18.211], [4.048, 8.443, 20.742], [2.44, 10.203, 18.156], [2.676, 8.443, 22.212], [4.884, 1.617, 16.774], [7.728, 6.665, 18.062], [1.253, 8.454, 18.528], [6.629, 3.19, 21.845], [8.996, 6.971, 16.559], [5.08, 4.931, 17.086], [-0.13, 8.494, 17.035], [0.233, 1.442, 22.272], [0.467, 1.628, 14.641], [2.676, 4.94, 22.211], [9.296, 1.441, 20.745], [7.763, 3.169, 18.017], [5.485, 8.444, 22.273], [5.158, 3.19, 20.454], [1.252, 1.366, 18.341], [6.194, 3.343, 16.34], [3.623, 3.319, 16.551], [7.818, 10.252, 18.184], [2.634, 6.692, 20.256], [6.235, 6.557, 16.59], [5.16, 6.692, 20.458], [4.043, 1.44, 20.745], [0.235, 4.944, 22.27], [6.607, 8.659, 17.918], [7.884, 10.191, 20.261], [6.631, 10.191, 21.845], [9.294, 4.941, 20.745], [7.926, 8.441, 22.218], [2.178, 2.792, 14.796], [0.235, 8.438, 22.271], [2.324, 6.692, 18.13], [-0.101, 1.336, 16.671], [4.155, 3.917, 13.903], [3.785, 1.63, 18.574], [1.126, 2.998, 16.571], [6.504, 4.852, 18.438], [7.882, 6.691, 20.262], [-0.09, 6.69, 20.451], [5.484, 4.941, 22.269], [1.407, 4.583, 14.487], [3.776, 4.915, 18.641], [4.047, 4.941, 20.74], [5.482, 1.44, 22.271], [2.629, 3.186, 20.258], [2.675, 1.442, 22.22], [1.272, 4.992, 18.183], [7.88, 3.194, 20.261], [1.138, 10.076, 16.556], [5.162, 10.192, 20.452], [9.682, 8.539, 12.178], [3.346, 1.039, 15.138], [-0.105, 1.615, 12.232], [2.859, 6.642, 14.198], [1.168, 7.062, 16.36], [-0.165, 4.987, 16.232], [6.561, 1.322, 17.906], [9.058, 10.16, 16.605], [6.582, 3.044, 13.828]]}, "run_times": ["melt and quench of 2 cells with the learned potential PET-MAD, 64 runs (153 atoms): 1,863 to 4,908 s each on 4 vCPUs (AMD EPYC, Intel Xeon).", "r²SCAN relaxation, 128 runs (153 atoms): 119 to 816 s each on 16 vCPUs (AMD EPYC, Intel Xeon).", "HSE06 single point, 4 runs (153 atoms): 329 to 444 s each on 16 vCPUs (AMD EPYC)."]}